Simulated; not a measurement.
{"formula": "TaNb6Pd", "space_group": "I4/mmm", "property": "relaxed structure and formation energy", "method": {"name": "r²SCAN", "program": "dft", "known_error": "On alloys and other crystals with few anions or none in our tests, it missed measured formation enthalpies by 0.05 eV per atom and volumes by 1.5% on average. Its competing phases and elements may have used any of our builds. Put on one zero, their energies agreed within 0.13 meV per atom in nine of ten, but about one magnetic run in fifty ended in another state."}, "notes": ["A learned potential took the relaxation's first steps, and DFT finished it. No distortion of lower symmetry was looked for, except any that an order of spins or orbitals brings, so the crystal may be unstable against one.", "The values with spin–orbit coupling rest on a further run, with no atom moved. All the others leave it out.", "The hull is built from a list of measured and predicted phases of these elements, in the same method. Most of those were relaxed by a learned potential and then loosely by DFT, which in a few left the potential's cell as it was.", "In our tests the cohesive energies of 22 transition metals missed by 0.4 eV per atom on average, and a compound carries its elements' errors in proportion.", "The states at the Fermi level are averaged over about 0.1 eV.", "A label such as Nb1 counts that element's sites, in the structure's order.", "The formation energy is relative to bcc Ta, bcc Nb and fcc Pd (ferromagnetic in r²SCAN, unlike the real metal; the moments lower that metal by about 10 meV per Pd atom).", "Our list of phases has no other structure of this formula, so none was compared."], "values": {"formation_energy_eV_per_atom": -0.061, "energy_above_hull_meV_per_atom": 50, "cohesive_energy_eV_per_atom": 6.39, "band_gap_eV": 0.0, "states_at_fermi_level_per_eV_per_atom": 0.75, "unenhanced_sommerfeld_coefficient_mJ_per_K2_per_mol_of_atoms": 1.76, "density_g_per_cm3": 9.96, "volume_Å3_per_atom": 17.61, "magnetic_order": "none", "formation_energy_with_spin_orbit_eV_per_atom": -0.061, "band_gap_with_spin_orbit_eV": 0.0, "states_at_fermi_level_with_spin_orbit_per_eV_per_atom": 0.74, "dimensions_of_bonding": 3, "is_polar": false, "nearest_neighbours_Å": {"Nb–Nb": 2.79, "Nb–Pd": 2.85, "Ta–Nb": 2.85}, "neighbours": {"Ta": "10 Nb (8 at 2.85 and 2 at 3.20 Å) and 4 Pd at 3.28 Å", "Nb1": "12 Nb (4 at 2.79, 4 at 2.87 and 4 at 3.28 Å), 1 Ta at 3.20 Å and 1 Pd at 3.34 Å", "Nb2": "10 Nb (4 at 2.79 to 2.87 and 6 at 3.25 to 3.29 Å), 2 Ta at 2.85 Å and 2 Pd at 2.85 Å", "Pd": "10 Nb (8 at 2.85 and 2 at 3.34 Å) and 4 Ta at 3.28 Å"}, "lowest_mixture_of_other_formulas": [{"formula": "Nb15Pd", "space_group": "Pm-3m", "share_of_atoms": 0.667, "formation_energy_eV_per_atom": -0.062, "structure_is_from": "our own calculations"}, {"formula": "TaNbPd", "space_group": "P4/nmm", "share_of_atoms": 0.208, "formation_energy_eV_per_atom": -0.266, "structure_is_from": "Alexandria"}, {"formula": "Ta4Nb4Pd", "space_group": "I4/mmm", "share_of_atoms": 0.125, "formation_energy_eV_per_atom": -0.109, "structure_is_by_analogy": true}], "energy_above_that_mixture_meV_per_atom": 50}, "structure": {"cell": {"a": 4.64, "c": 13.084}, "sites": [["Ta", "2a", 0, 0, 0], ["Nb", "4e", 0, 0, 0.2449], ["Nb", "8g", 0, 0.5, 0.1259], ["Pd", "2b", 0, 0, 0.5]], "relaxed_in": "r²SCAN", "before_relaxation": {"source": "a calculated one from the Alexandria database", "space_group": "I4/mmm", "cell": {"a": 4.667, "c": 13.149}, "sites": [["Ta", "2a", 0, 0, 0], ["Nb", "4e", 0, 0, 0.2454], ["Nb", "8g", 0, 0.5, 0.1258], ["Pd", "2b", 0, 0, 0.5]]}}, "notes_on_the_results": {"notes": ["No lower state came from starting with parallel spins."]}, "run_times": {"relaxation_and_ground_state": ["The learned potential PET-MAD, first guess at the structure, which DFT may not use (8 atoms): 11 s on 4 vCPUs (Intel Xeon).", "r²SCAN single point, 5 runs (8 atoms): from 8 s (243 k-points, light settings) to 17 s (800 k-points) on 4 vCPUs (AMD EPYC), summing to 61 s.", "r²SCAN relaxation (8 atoms, 256 k-points, 5 steps): 15 s on 4 vCPUs (AMD EPYC).", "r²SCAN single point with band energies (8 atoms, 288 k-points, bands at 153 k-points): 20 s on 4 vCPUs (AMD EPYC).", "r²SCAN single point with density of states (8 atoms, 147 k-points, 1,176-point k-mesh for the density of states): 19 s on 4 vCPUs (AMD EPYC).", "r²SCAN+SOC single point with density of states (8 atoms, 147 k-points, 1,176-point k-mesh for the density of states): 18 s on 16 vCPUs (AMD EPYC).", "Together these used 13 vCPU-minutes."]}}